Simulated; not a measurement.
{"conductor": "Ru (hcp)", "space_group": "P6_3/mmc (194)", "shape": "a free-standing (0001) film", "atoms_in_the_bare_cut's_repeat": "Ru5", "cover_on_the_upper_face": "H", "nominal_thickness_nm_at_r²SCAN's_lattice": 1.07, "series": ["The (0001) films of Ru (hcp), with H on the upper face", "Covers on the 1.07 nm (0001) film of Ru (hcp)"], "about": "The ballistic conductance counts the channels that are open along the current, with the atoms at rest. It's the most that this perfect periodic structure could pass, with ideal contacts, and isn't a resistivity: a real line conducts far less once it's longer than a mean free path, and roughness can scatter its surface's states most.", "method": "Plane-wave PAW DFT in VASP, in r²SCAN, PBEsol and RPBE, at 450 eV, with the datasets H and Ru_pv, about 13 Å of vacuum and no dipole correction. The structure is r²SCAN's, and in PBEsol and RPBE it's scaled evenly to that method's own bulk volume, without being relaxed again. The self-consistent run, which gives the work function, has a Gaussian smearing of 0.06 eV, and k-points that span 60 Å or more. In its fixed potential we took the bands and their slopes at 1506 k-points in r²SCAN, on a mesh that is 3 times as fine near the Fermi level. Our own script then continued each level linearly across its cell of that mesh, found the chemical potential at 300 K, and averaged the number of open channels over the electrons' energies. The bulk's values are calculated likewise, along the same direction. The nominal thickness is that of a layer that holds the conductor's atoms at the bulk's mean volume for an atom. The adsorption energy is over the bare film and half of a molecule of H2, at 0 K and with no zero-point energy, so a negative one binds. 1 fΩ m² is 10⁻¹⁵ Ω m², and one quantum is 77.5 µS.", "structure_found_by": "It's a flat cut through the crystal. It keeps r²SCAN's bulk lattice along its plane, in the shortest repeat. PBEsol relaxed all its atoms, both as cut and from a shaken start with no symmetry. The shaken one ended no lower, to within 4 meV, so r²SCAN then relaxed the other. Longer repeats and other packings weren't searched, so it needn't be the lowest form, and a real film might reconstruct or break up. One H atom in each 2 of those repeats was then set on the upper face at 6 places in turn, and the whole film was shaken and relaxed in PBEsol. Those ended up to 0.56 eV apart, and r²SCAN relaxed the lowest, in any symmetry that it nearly had and that cost it no energy. It did the same for the next that was over 0.02 eV higher, and this is the lower of the two. Other coverages, other orders and starts beneath the face weren't tried. The cover has one atom in every 2 repeats of the bare film, or 7.9 per nm². It's perfectly ordered, so it changes the bands but scatters nothing. Its atoms lie 2.7 Å apart, in rows that are 4.7 Å apart and run at 60° to [11-20] and 30° to [1-100]. r²SCAN's relaxation has 0.1 eV of smearing, and k-points that span 40 Å or more. With those it also tried a start with parallel moments and one with mixed signs. No moment of 0.1 μB stayed that lowers the cell by 3 meV, so the final runs start with no spin.", "tests": "Our sums gave free electrons' exact conductance within 1% in one, two and three dimensions, but they can miscount at a node or a small gap, usually upwards, unless the mesh there is very fine. Several metals' bulk conductances are within about 1% of those that a second code, our DFT code, gave by another method, and CoSi's and CuAl2's within 3%. A finer mesh moved most tested bulks' by at most about 1%. In seven films, of Cu, Ru, Mo, NiAl, MoP, CoSi and NbAs, a cutoff of 600 eV, 5 Å more vacuum, denser k-points or a finer mesh for the bands moved r²SCAN's conductance by at most 1.1%, its excess energy by 0.4% and its work function by 0.03 eV (0.7%). ", "lab_check": "The conductance hasn't been checked against measurements. The work functions missed our check, on 24 clean faces of ten elements, in films of 1.5 nm or more, against Derry, Kern and Worth's recommended values (as arXiv:1902.07811 quotes them). On average r²SCAN's were 0.28 eV (5.9%) off, PBEsol's 0.20 eV (4.2%) and RPBE's 0.41 eV (8.7%), mostly too low, where our mark was 5%. Their changes between faces were 38 to 43% off, against a mark of 35%, though about 89% had the right sign.", "results": {"r²SCAN": {"ballistic_conductance_along": {"[11-20]": {"in_quanta_of_2e2_over_h_per_nm_of_width": 21.6, "per_area_of_the_cross_section_per_fOhm_m2": 1.57, "the_bulk's_per_fOhm_m2": 1.46, "over_the_bulk's": 1.08, "over_the_bare_film's": 0.888, "quanta_with_the_chemical_potential_shifted_by_eV": {"-0.2": 19.1, "-0.1": 20.8, "+0.1": 21.4, "+0.2": 21.5}, "conductivity_over_the_bulk's_if_all_states_had_one_lifetime": 0.773}, "[1-100]": {"in_quanta_of_2e2_over_h_per_nm_of_width": 22.2, "per_area_of_the_cross_section_per_fOhm_m2": 1.61, "the_bulk's_per_fOhm_m2": 1.41, "over_the_bulk's": 1.15, "over_the_bare_film's": 0.928, "quanta_with_the_chemical_potential_shifted_by_eV": {"-0.2": 20.0, "-0.1": 21.5, "+0.1": 21.8, "+0.2": 21.9}, "conductivity_over_the_bulk's_if_all_states_had_one_lifetime": 0.832}}, "density_of_states_at_the_chemical_potential_per_eV_and_atom_of_the_conductor": 1.1, "the_bulk's_density_of_states": 0.771, "mean_of_the_two_faces'_work_functions_eV": 5.0, "adsorption_energy_eV_per_atom": -0.66}, "PBEsol": {"lengths_scaled_by": 0.9942, "ballistic_conductance_along": {"[11-20]": {"in_quanta_of_2e2_over_h_per_nm_of_width": 22.0, "per_area_of_the_cross_section_per_fOhm_m2": 1.61, "the_bulk's_per_fOhm_m2": 1.47, "over_the_bulk's": 1.09, "over_the_bare_film's": 0.887, "quanta_with_the_chemical_potential_shifted_by_eV": {"-0.2": 19.1, "-0.1": 20.9, "+0.1": 21.7, "+0.2": 21.9}, "conductivity_over_the_bulk's_if_all_states_had_one_lifetime": 0.787}, "[1-100]": {"in_quanta_of_2e2_over_h_per_nm_of_width": 22.5, "per_area_of_the_cross_section_per_fOhm_m2": 1.64, "the_bulk's_per_fOhm_m2": 1.42, "over_the_bulk's": 1.16, "over_the_bare_film's": 0.924, "quanta_with_the_chemical_potential_shifted_by_eV": {"-0.2": 20.1, "-0.1": 21.6, "+0.1": 22.0, "+0.2": 22.3}, "conductivity_over_the_bulk's_if_all_states_had_one_lifetime": 0.843}}, "density_of_states_at_the_chemical_potential_per_eV_and_atom_of_the_conductor": 1.13, "the_bulk's_density_of_states": 0.777, "mean_of_the_two_faces'_work_functions_eV": 5.11, "adsorption_energy_eV_per_atom": -0.8}, "RPBE": {"lengths_scaled_by": 1.0099, "ballistic_conductance_along": {"[11-20]": {"in_quanta_of_2e2_over_h_per_nm_of_width": 21.5, "per_area_of_the_cross_section_per_fOhm_m2": 1.55, "the_bulk's_per_fOhm_m2": 1.43, "over_the_bulk's": 1.08, "over_the_bare_film's": 0.89, "quanta_with_the_chemical_potential_shifted_by_eV": {"-0.2": 18.7, "-0.1": 20.5, "+0.1": 21.4, "+0.2": 21.6}, "conductivity_over_the_bulk's_if_all_states_had_one_lifetime": 0.774}, "[1-100]": {"in_quanta_of_2e2_over_h_per_nm_of_width": 22.0, "per_area_of_the_cross_section_per_fOhm_m2": 1.58, "the_bulk's_per_fOhm_m2": 1.38, "over_the_bulk's": 1.14, "over_the_bare_film's": 0.924, "quanta_with_the_chemical_potential_shifted_by_eV": {"-0.2": 19.6, "-0.1": 21.2, "+0.1": 21.7, "+0.2": 22.0}, "conductivity_over_the_bulk's_if_all_states_had_one_lifetime": 0.83}}, "density_of_states_at_the_chemical_potential_per_eV_and_atom_of_the_conductor": 1.2, "the_bulk's_density_of_states": 0.845, "mean_of_the_two_faces'_work_functions_eV": 4.82, "adsorption_energy_eV_per_atom": -0.47}}, "agreement_on_the_conductance_per_area": {"[11-20]": {"range_across_methods_as_percent_of_their_mean": 4, "it_is": "above the bulk's in every method"}, "[1-100]": {"range_across_methods_as_percent_of_their_mean": 4, "it_is": "above the bulk's in every method"}}, "inside_the_film": {"about": "In r²SCAN. The shares of the conductance along [11-20] weigh each state by its projections on the atoms' spheres, which favour d orbitals.", "layers": 5, "spacings_of_the_top_layers_in_the_bulk_and_here_A": [[2.132, 2.085], [2.132, 2.142], [2.132, 2.153]], "the_cover": {"atoms_per_nm2": 7.9, "height_over_the_conductor's_highest_atom_A": 1.03, "bonds_within_1.25_times_its_shortest_A": {"Ru": [1.87, 1.87, 1.92]}, "percent_of_the_conductance": 0.1}, "percent_of_the_conductance_by_layer_from_the_top": [["Ru2", 24.6], ["Ru2", 15.7], ["Ru2", 16.4], ["Ru2", 17.9], ["Ru2", 25.3]]}, "structure_in_r²SCAN": {"repeat_A": [[4.063, 2.3458, 0.0], [-1.3543, 2.3458, 0.0]], "currents'_directions": {"[11-20]": [1.0, 0.0, 0.0], "[1-100]": [0.0, -1.0, 0.0]}, "atoms_A": [["Ru", 1.419, 0.819, 7.563], ["Ru", 2.775, 1.602, 9.61], ["Ru", 1.423, 0.821, 11.77], ["Ru", 2.779, 1.604, 13.895], ["Ru", 1.444, 0.833, 15.983], ["Ru", 2.774, 3.165, 7.557], ["Ru", 4.126, 3.946, 9.615], ["Ru", 2.778, 3.167, 11.761], ["Ru", 4.133, 3.95, 13.921], ["Ru", 2.764, 3.159, 16.002], ["H", 0.048, 0.027, 17.034]]}, "run_times": ["r²SCAN relaxation of a bulk crystal, in VASP, 2 runs (2 atoms): 24 to 67 s each on 16 vCPUs (AMD EPYC).", "r²SCAN bands of a bulk crystal, in VASP (2 atoms): 178 s on 16 vCPUs (AMD EPYC).", "PBEsol relaxation of a bulk crystal, in VASP, 2 runs (2 atoms): 9 to 29 s each on 16 vCPUs (AMD EPYC).", "PBEsol bands of a bulk crystal, in VASP (2 atoms): 74 s on 16 vCPUs (AMD EPYC).", "RPBE relaxation of a bulk crystal, in VASP, 2 runs (2 atoms): 18 to 44 s each on 16 vCPUs (AMD EPYC, Intel Xeon).", "RPBE bands of a bulk crystal, in VASP (2 atoms): 67 s on 16 vCPUs (AMD EPYC).", "PBEsol relaxation of a film, in VASP, 10 runs (5 to 11 atoms): 49 to 848 s each on 16 vCPUs (AMD EPYC).", "r²SCAN relaxation of a film, in VASP, 3 runs (5 to 11 atoms): 162 to 980 s each on 16 vCPUs (AMD EPYC).", "r²SCAN single point of a film, in VASP, 7 runs (5 to 11 atoms): 166 to 1,250 s each on 16 vCPUs (AMD EPYC, Intel Xeon).", "r²SCAN bands of a film, in VASP, 2 runs (5 to 11 atoms): 1,468 to 7,636 s each on 16 vCPUs (AMD EPYC, Intel Xeon).", "r²SCAN single point of a bulk crystal, in VASP (2 atoms): 41 s on 16 vCPUs (AMD EPYC).", "PBEsol bands of a film, in VASP, 2 runs (5 to 11 atoms): 755 to 4,524 s each on 16 vCPUs (AMD EPYC).", "PBEsol single point of a bulk crystal, in VASP (2 atoms): 17 s on 16 vCPUs (AMD EPYC).", "RPBE bands of a film, in VASP, 2 runs (5 to 11 atoms): 357 to 4,034 s each on 16 vCPUs (AMD EPYC).", "RPBE single point of a bulk crystal, in VASP (2 atoms): 25 s on 16 vCPUs (Intel Xeon).", "r²SCAN relaxation of a molecule, in VASP, 2 runs (2 atoms): 26 to 31 s each on 16 vCPUs (AMD EPYC).", "r²SCAN single point of a molecule, in VASP (2 atoms): 12 s on 16 vCPUs (AMD EPYC).", "PBEsol single point of a film, in VASP (5 atoms): 108 s on 16 vCPUs (Intel Xeon).", "PBEsol relaxation of a molecule, in VASP, 2 runs (2 atoms): 6 to 11 s each on 16 vCPUs (AMD EPYC, Intel Xeon).", "PBEsol single point of a molecule, in VASP (2 atoms): 7 s on 16 vCPUs (AMD EPYC).", "RPBE single point of a film, in VASP (5 atoms): 197 s on 16 vCPUs (Intel Xeon).", "RPBE relaxation of a molecule, in VASP, 2 runs (2 atoms): 6 to 25 s each on 16 vCPUs (AMD EPYC).", "RPBE single point of a molecule, in VASP (2 atoms): 8 s on 16 vCPUs (AMD EPYC)."]}